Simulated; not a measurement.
{"formula": "Ti4CuGaC2", "space_group": "P-6m2", "property": "Bader charges", "method": {"name": "r²SCAN, with Bader's analysis of the density", "program": "our DFT code", "known_error": "In our tests on over 100 crystals, our DFT code's and VASP's mean charges of an element differed by 0.01 e in the median, and by about 0.3 e at most, in perchlorates, where our DFT code's match a calculation with all the electrons."}, "notes": ["A Bader charge is not an oxidation state: in a salt it's usually smaller, and in an alloy it also counts how the atoms share the space.", "Our own script averages the atoms' charges, and gives any maximum of the density on a bond between two like atoms of a non-metal or metalloid to those atoms.", "Electrons between the atoms, as in an electride, count as an atom's unless the density has a maximum there."], "caution": "The crystal's structure or ground state is in some doubt; see the notes after the results.", "values": {"mean_charges_e": {"Ti": 1.51, "Cu": -0.98, "Ga": -0.96, "C": -2.04}, "mean_basin_volumes_Å3": {"Ti": 9.7, "Cu": 19.9, "Ga": 21.7, "C": 12.8}}, "structure": {"cell": {"a": 3.041, "c": 13.25}, "sites": [["Ti", "2g", 0, 0, 0.3339], ["Ti", "2h", "1/3", "2/3", 0.1579], ["Cu", "1a", 0, 0, 0], ["Ga", "1d", "1/3", "2/3", 0.5], ["C", "2i", "2/3", "1/3", 0.2473]], "relaxed_in": "r²SCAN", "starting_structure": "a calculated one from the Open Quantum Materials Database"}, "ground_state": {"method": "r²SCAN", "program": "our DFT code", "energy_above_hull_meV_per_atom": 87, "magnetic_order": "ferromagnetic", "kind_of_order_is_decided_in_this_method": false}, "notes_on_the_results": {"notes": ["The remaining notes are on the crystal's structure and ground state.", "The magnetic order is undecided, since a rougher run with opposed spins, which are slight within the atomic spheres, ended near or below parallel spins and wasn't followed up. DFT often gives a metal weak moments that the real one lacks, so this one's may not be real."]}, "run_times": {"this_property": ["Our DFT code, r²SCAN single point with Bader charges (8 atoms, 1,024 k-points, spin-polarised): 98 s on 4 vCPUs (AMD EPYC)."]}}